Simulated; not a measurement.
{"series": "Single impacts of Cl on a monolayer of WS₂, along the normal, aimed at a point 0.1 Å from the highest W atom", "what_changes": "the impact's energy", "about": "These values are gathered from the members' own records, and the series may have further members that aren't given here. A pair of members is compared in the methods that have both. The methods disagree on it if two put it in opposite orders, each by more than any stated margin, and it's otherwise too close to tell if one is within that margin. Signs are counted likewise. A percentage is null where the mean size is within the margin. Agreement between methods doesn't show that they're right.", "quantities": [{"quantity": "the share of its energy that the projectile takes away, in %", "methods_and_checks": ["Each value is from one trajectory of a neutral atom into a slab at rest, by Born–Oppenheimer dynamics in VASP in the functional that is named. It hasn't been checked against measurements. The periodic cells are small, which can change what leaves and the damage. Such cells were tested against much larger ones with Ar, on a learned potential. Where either cell lost an atom off its top, both lost as many in about 70%. The counts of broken bonds differed by 28% of their mean. Bonds are judged by distance."], "members": [{"member": "5 eV", "note": "In r²SCAN: The Cl is reflected, and keeps 1.91 eV (38.2% of its energy). Nothing else leaves within 207 fs. No bond is left broken or new.", "r²SCAN": 38.2}, {"member": "25 eV", "note": "In r²SCAN: The Cl is reflected, and keeps 4.85 eV (19.4% of its energy). Nothing else leaves within 701 fs. No bond is left broken or new. Its own record lists a doubt.", "r²SCAN": 19.4}]}, {"quantity": "the projectile's greatest depth beneath the host's highest atom, in Å", "methods_and_checks": ["Each value is from one trajectory of a neutral atom into a slab at rest, by Born–Oppenheimer dynamics in VASP in the functional that is named. It hasn't been checked against measurements."], "members": [{"member": "5 eV", "r²SCAN": -1.14}, {"member": "25 eV", "note": "Its own record lists a doubt.", "r²SCAN": -0.03}]}, {"quantity": "the greatest kinetic energy of any of the slab's atoms, in eV", "methods_and_checks": ["Each value is from one trajectory of a neutral atom into a slab at rest, by Born–Oppenheimer dynamics in VASP in the functional that is named. It hasn't been checked against measurements."], "members": [{"member": "5 eV", "r²SCAN": 0.7}, {"member": "25 eV", "note": "Its own record lists a doubt.", "r²SCAN": 4.4}]}, {"quantity": "the potential energy at the step with the greatest force on the projectile, in eV", "methods_and_checks": ["Single points in VASP on structures from one r²SCAN trajectory for each member, counted from the slab at rest and the projectile far away. All the methods share those structures, and what an impact leaves is partly chance, so their agreement doesn't make a jump between members a trend. No such energy has been checked against a measurement."], "members": [{"member": "5 eV", "r²SCAN": 3.57, "r²SCAN+rVV10": 3.39, "PBEsol": 2.66, "RPBE": 3.84}, {"member": "25 eV", "note": "Its own record lists a doubt.", "r²SCAN": 18.63, "r²SCAN+rVV10": 18.42, "PBEsol": 17.0, "RPBE": 19.09}], "agreement": {"margin": 0.2, "all methods": {"on_each_member's_sign": {"agree": 2, "disagree": 0}, "on_each_pair's_order": {"agree": 1, "disagree": 0}}, "r²SCAN+rVV10 against r²SCAN": {"on_each_member's_sign": {"agree": 2, "disagree": 0}, "on_each_pair's_order": {"agree": 1, "disagree": 0}, "mean_difference": -0.195, "mean_absolute_difference_as_percent_of_the_mean_size": 1.8, "mean_absolute_difference_in_changes_between_members_as_percent_of_their_mean_size": 0.2}, "PBEsol against r²SCAN": {"on_each_member's_sign": {"agree": 2, "disagree": 0}, "on_each_pair's_order": {"agree": 1, "disagree": 0}, "mean_difference": -1.27, "mean_absolute_difference_as_percent_of_the_mean_size": 11.4, "mean_absolute_difference_in_changes_between_members_as_percent_of_their_mean_size": 4.8}, "RPBE against r²SCAN": {"on_each_member's_sign": {"agree": 2, "disagree": 0}, "on_each_pair's_order": {"agree": 1, "disagree": 0}, "mean_difference": 0.365, "mean_absolute_difference_as_percent_of_the_mean_size": 3.3, "mean_absolute_difference_in_changes_between_members_as_percent_of_their_mean_size": 1.3}}}]}